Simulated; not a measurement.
{"material": "amorphous SiO₂/largely crystalline HfO₂ with an oxide layer of 75% Ge and 25% Pm", "family": "dipole layers between amorphous silica and largely crystalline hafnia", "design": {"dopant": "Ge", "codopant": "Pm", "share": 25}, "added_cations_1e14_per_cm2": {"Ge": 5.44, "Pm": 1.81}, "method": "Learned potentials made this structure. NEP89 quenched the two films, and PET-MAD relaxed them, and then, with every mass set to 25 u, melted the middle of the stack at 5000 K, held it at 3200 K for 4.5 ps, cooled it to 1400 K in 9 ps and then to 100 K, and relaxed it. r²SCAN in our DFT code at 500 eV (PAW, Γ point, dipole correction) then relaxed it for up to 12 steps, towards 0.12 eV/Å. Atoms tagged 0 stayed where the potentials put them, and those tagged 2 moved as one body. The undoped stacks' and crystalline oxides' values were calculated beforehand in our DFT code, with the same PAW files. A threshold shift is the vacuum step of a blank, which is the same stack with a layer of HfO₂, less this stack's. The learned potential is poor for open 4f shells, so it melted La in place of Pm, and only the DFT relaxation tells the two apart. There Pm is trivalent, with its 4f electrons held in the core, so their levels are left out of the gap.", "check_against_measurements": "This method missed its check: for six elements, differences between mean shifts were 0.32 V off, where 0.25 was allowed and predicting no change gives 0.44. That supports a large change's direction, and not its size. The other quantities are unchecked. No measured shift was compared for Ge. No measured shift was compared for Pm.", "limits": "There is no silicon channel, gate metal or fixed charge, and the layer was put at the interface by hand. The potentials have no explicit long-range electrostatics. PET-MAD's energies favour large dipoles more than r²SCAN's do, so it probably exaggerates differences between layers. The slab's free faces can set its gap. The melt's height is fixed by an assumed volume for each oxide, which the added thickness mostly repeats.", "note": "This is one small glass. Its step scatters from glass to glass by 0.6 to 1.2 V, depending on the layer, so only the mean of many is a prediction. A state's shares are as our DFT code divides it among the atoms, and another division would give other shares.", "caution": "Some of these results are doubtful; see the notes after them.", "zero_of_the_shifts": "The blank only adds HfO₂ to HfO₂, which should shift nothing, yet its vacuum step lies 0.26 ± 0.05 V from that of the stack with no layer, for an unknown cause. So the zero of these shifts is unsure by about that much, and those from the blank were mostly more negative than the measured ones. This layer's mean shift is negative from the blank and positive from the stack with no layer, so the calculation doesn't show which way it moves a threshold.", "threshold_shift_of_all_cells_V": {"mean": -0.128, "standard_error": 0.075, "cells": 126, "mean_from_the_stack_with_no_layer": 0.147}, "r2SCAN": {"vacuum_step_hafnia_less_silica_eV": -2.573, "slab_gap_eV": 3.422, "highest_filled_state_shares": {"O": 0.94, "Si": 0.04, "Hf": 0.0, "Ge": 0.0, "Pm": 0.02}, "lowest_empty_state_shares": {"O": 0.39, "Si": 0.0, "Hf": 0.57, "Ge": 0.03, "Pm": 0.0}, "threshold_shift_V": 0.877, "largest_force_left_eV_per_angstrom": 0.073, "dopants": {"Ge": {"effective_coordination_number": 4.04, "oxygen_bond_angstrom": 1.766, "share_of_its_oxygens_on_Si": 0.17, "share_of_its_oxygens_on_Hf": 0.75}, "Pm": {"effective_coordination_number": 4.33, "oxygen_bond_angstrom": 2.309, "share_of_its_oxygens_on_Si": 0.64, "share_of_its_oxygens_on_Hf": 0.27}}, "Si_O_Si_bridges": 43, "oxygens_on_one_Si": 10, "O_O_bonds": 0}, "structure_from_the_learned_potentials": {"cell_angstrom": [10.5, 10.5, 29.0], "elements": "O O O O O Si Si O O O O O O O Si O O Si O O O Si Si Si Si O O Si O O O Si O Si O O O O O O O Si O O O Si O Si O O Si Si O O Si O Si O O Si Si O O O Si O Si O O Si O Si O O O O Hf Hf O Hf Hf O O O O O O O O Hf O O Hf Hf O Hf O Hf Hf O O O Hf O Hf Hf O Hf O Hf O O O O Hf O Hf Hf O Hf O Hf O Hf O O O O O O O O O O O O O O O Hf Hf Hf O O O Ge Pm O O O O O Pm O Ge O O O Ge O Ge O Ge Ge O O O", "tags": "00010000110000011110000101110100111110010010011010111110110100111001111021121221221111122221212221111121122211212212122211121112221211222121211211111111111111111111111", "positions_angstrom": [[8.595, 2.858, 5.099], [7.49, 2.323, 7.409], [4.572, 2.184, 7.694], [5.399, 5.704, 10.998], [8.938, 7.068, 8.35], [7.246, 3.088, 6.0], [4.482, 1.883, 6.104], [7.182, 4.684, 6.283], [8.38, 3.698, 12.25], [4.7, 0.289, 9.45], [0.291, 10.341, 7.764], [3.583, 8.041, 5.647], [9.866, 8.601, 6.057], [5.073, 6.066, 6.211], [10.054, 2.414, 5.701], [0.917, 9.989, 12.333], [10.423, 4.894, 11.443], [4.404, 1.896, 9.274], [2.91, 2.167, 9.917], [5.875, 2.416, 5.42], [7.478, 7.368, 6.249], [3.532, 6.531, 6.251], [8.811, 2.454, 8.331], [5.474, 7.373, 10.855], [6.568, 6.095, 6.786], [8.979, 3.541, 9.51], [2.698, 9.511, 10.565], [2.67, 2.46, 11.539], [2.935, 6.519, 7.772], [3.484, 4.814, 9.633], [10.207, 0.818, 5.363], [3.209, 9.513, 6.235], [5.353, 3.036, 10.021], [4.27, 10.243, 14.397], [3.579, 0.995, 15.175], [1.193, 2.626, 12.107], [8.902, 1.109, 9.195], [2.65, 5.409, 5.437], [6.499, 6.269, 8.407], [4.965, 2.833, 20.261], [4.184, 0.282, 5.859], [2.167, 3.931, 5.978], [1.158, 5.982, 9.53], [8.343, 9.506, 7.876], [10.048, 2.59, 7.311], [7.718, 6.726, 9.389], [3.189, 1.064, 12.2], [9.527, 10.202, 8.773], [8.182, 5.659, 10.454], [0.786, 3.398, 5.275], [4.577, 4.343, 10.696], [2.524, 10.091, 12.07], [9.982, 9.51, 10.115], [4.55, 8.029, 9.676], [0.826, 6.183, 11.096], [2.064, 4.099, 7.613], [3.786, 9.419, 9.351], [5.291, 7.983, 12.295], [1.741, 9.798, 5.639], [9.001, 4.371, 10.888], [8.673, 8.107, 7.081], [3.147, 9.31, 7.837], [0.107, 7.55, 11.439], [10.45, 6.45, 20.252], [10.178, 9.099, 11.669], [3.262, 2.797, 5.574], [2.335, 5.307, 8.684], [7.003, 7.812, 10.353], [7.622, 9.809, 15.508], [8.079, 4.622, 13.58], [8.901, 9.256, 12.577], [0.245, 10.005, 6.173], [3.947, 2.679, 23.834], [6.711, 4.056, 14.247], [2.44, 2.602, 20.244], [1.505, 2.678, 23.895], [2.358, 4.493, 16.358], [2.654, 4.428, 23.469], [9.155, 7.928, 21.88], [0.88, 9.807, 18.247], [0.066, 6.177, 22.37], [9.195, 9.683, 23.831], [8.306, 5.144, 19.216], [1.631, 4.342, 14.418], [5.27, 7.621, 18.037], [4.714, 9.671, 20.249], [8.049, 6.164, 13.28], [9.195, 2.682, 23.833], [6.753, 2.68, 23.888], [2.653, 0.928, 23.468], [6.434, 0.93, 22.07], [5.777, 0.168, 13.823], [7.9, 4.429, 23.462], [3.457, 4.276, 19.802], [1.505, 9.676, 23.893], [0.068, 2.68, 22.364], [9.157, 0.936, 21.877], [4.547, 1.99, 16.582], [4.012, 1.102, 19.73], [5.032, 0.904, 18.1], [10.266, 7.966, 18.276], [2.729, 6.257, 20.094], [2.654, 7.926, 23.47], [8.633, 7.132, 16.051], [4.242, 7.358, 16.225], [5.316, 6.18, 22.36], [6.43, 4.43, 22.071], [7.901, 7.929, 23.462], [8.062, 10.181, 18.411], [1.261, 2.49, 18.558], [3.907, 0.93, 21.883], [3.141, 6.071, 17.499], [6.754, 6.18, 23.886], [3.947, 9.682, 23.84], [8.716, 9.004, 16.911], [3.905, 7.934, 21.884], [4.03, 7.835, 19.691], [7.904, 0.93, 23.46], [1.182, 0.929, 22.079], [0.069, 9.677, 22.364], [0.576, 5.754, 16.684], [1.314, 6.489, 18.58], [3.464, 3.233, 17.917], [5.316, 2.68, 22.362], [5.702, 6.514, 15.235], [10.22, 2.867, 20.177], [7.84, 7.745, 19.2], [1.18, 4.43, 22.083], [1.507, 6.177, 23.901], [3.95, 6.18, 23.837], [10.184, 9.563, 20.191], [6.755, 9.68, 23.888], [5.304, 6.067, 20.143], [2.332, 0.672, 18.542], [9.152, 4.436, 21.878], [3.903, 4.434, 21.88], [9.195, 6.179, 23.842], [0.286, 6.819, 14.124], [1.182, 7.924, 22.082], [6.662, 6.176, 18.662], [5.316, 9.681, 22.365], [8.818, 0.864, 19.716], [10.488, 9.781, 16.507], [6.432, 7.931, 22.072], [7.664, 2.475, 19.927], [9.866, 6.066, 15.413], [7.16, 8.199, 13.529], [1.484, 4.496, 18.731], [2.375, 8.392, 18.594], [8.603, 1.548, 14.174], [3.287, 9.45, 13.36], [6.32, 4.859, 17.223], [0.233, 2.325, 14.128], [6.381, 1.962, 15.92], [1.797, 5.971, 13.764], [4.521, 9.143, 15.571], [2.919, 6.491, 14.984], [4.269, 3.951, 15.598], [5.824, 4.777, 15.54], [10.297, 1.09, 18.437], [8.714, 3.827, 20.166], [1.234, 2.804, 16.539], [7.152, 0.89, 14.793], [9.407, 7.862, 19.939], [3.727, 3.673, 11.929], [2.15, 6.121, 12.073], [9.289, 4.473, 14.76]]}, "structure_after_r2SCAN": {"cell_angstrom": [10.5, 10.5, 29.0], "elements": "O O O O O Si Si O O O O O O O Si O O Si O O O Si Si Si Si O O Si O O O Si O Si O O O O O O O Si O O O Si O Si O O Si Si O O Si O Si O O Si Si O O O Si O Si O O Si O Si O O O O Hf Hf O Hf Hf O O O O O O O O Hf O O Hf Hf O Hf O Hf Hf O O O Hf O Hf Hf O Hf O Hf O O O O Hf O Hf Hf O Hf O Hf O Hf O O O O O O O O O O O O O O O Hf Hf Hf O O O Ge Pm O O O O O Pm O Ge O O O Ge O Ge O Ge Ge O O O", "tags": "00010000110000011110000101110100111110010010011010111110110100111001111021121221221111122221212221111121122211212212122211121112221211222121211211111111111111111111111", "positions_angstrom": [[8.595, 2.858, 5.099], [7.49, 2.323, 7.409], [4.572, 2.184, 7.694], [5.388, 5.591, 10.957], [8.938, 7.068, 8.35], [7.246, 3.088, 6.0], [4.482, 1.883, 6.104], [7.182, 4.684, 6.283], [8.412, 3.421, 12.039], [4.755, 0.216, 9.434], [0.291, 10.341, 7.764], [3.583, 8.041, 5.647], [9.866, 8.601, 6.057], [5.073, 6.066, 6.211], [10.054, 2.414, 5.701], [0.857, 9.981, 12.383], [10.382, 4.896, 11.46], [4.434, 1.818, 9.254], [2.934, 2.016, 9.891], [5.875, 2.416, 5.42], [7.478, 7.368, 6.249], [3.532, 6.531, 6.251], [8.811, 2.454, 8.331], [5.42, 7.262, 10.858], [6.568, 6.095, 6.786], [8.993, 3.626, 9.4], [2.653, 9.571, 10.537], [2.59, 2.374, 11.46], [2.935, 6.519, 7.772], [3.459, 4.743, 9.622], [10.207, 0.818, 5.363], [3.209, 9.513, 6.235], [5.352, 2.956, 10.03], [4.476, 9.674, 14.285], [3.956, 0.404, 15.206], [1.052, 2.546, 11.82], [8.932, 1.121, 9.216], [2.65, 5.409, 5.437], [6.499, 6.269, 8.407], [5.066, 1.934, 20.162], [4.184, 0.282, 5.859], [2.167, 3.931, 5.978], [1.149, 5.952, 9.533], [8.343, 9.506, 7.876], [10.048, 2.59, 7.311], [7.716, 6.705, 9.394], [3.001, 1.049, 12.345], [9.527, 10.202, 8.773], [8.181, 5.66, 10.498], [0.786, 3.398, 5.275], [4.542, 4.245, 10.677], [2.483, 10.037, 12.074], [9.958, 9.47, 10.117], [4.473, 7.987, 9.746], [0.871, 6.111, 11.112], [2.064, 4.099, 7.613], [3.771, 9.397, 9.351], [5.291, 7.737, 12.356], [1.741, 9.798, 5.639], [9.013, 4.334, 10.83], [8.673, 8.107, 7.081], [3.147, 9.31, 7.837], [0.335, 7.551, 11.477], [10.551, 5.553, 20.154], [10.18, 9.016, 11.651], [3.262, 2.797, 5.574], [2.335, 5.307, 8.684], [6.953, 7.746, 10.389], [7.874, 9.09, 15.284], [8.163, 4.104, 13.495], [8.872, 8.965, 12.519], [0.245, 10.005, 6.173], [4.05, 1.78, 23.724], [6.815, 3.432, 14.094], [2.55, 1.687, 20.06], [1.608, 1.78, 23.785], [2.516, 3.737, 16.165], [2.758, 3.529, 23.359], [9.258, 7.029, 21.77], [1.018, 8.938, 18.156], [0.169, 5.278, 22.26], [9.298, 8.784, 23.721], [8.377, 4.248, 19.098], [1.735, 3.737, 14.242], [5.382, 6.799, 17.933], [4.82, 8.776, 20.143], [8.135, 5.679, 13.439], [9.298, 1.784, 23.723], [6.856, 1.781, 23.778], [2.757, 0.029, 23.358], [6.538, 0.032, 21.96], [6.003, -0.444, 13.726], [8.004, 3.531, 23.352], [3.551, 3.379, 19.696], [1.608, 8.778, 23.783], [0.171, 1.781, 22.254], [9.26, 0.037, 21.767], [4.947, 1.368, 16.563], [4.13, 0.196, 19.594], [5.226, 0.119, 18.012], [10.37, 7.11, 18.196], [2.848, 5.362, 19.985], [2.757, 7.028, 23.36], [8.69, 6.269, 16.162], [4.324, 6.7, 16.119], [5.419, 5.282, 22.25], [6.533, 3.532, 21.961], [8.004, 7.03, 23.352], [8.249, 9.289, 18.28], [1.42, 1.634, 18.314], [4.01, 0.032, 21.773], [3.228, 5.294, 17.358], [6.857, 5.282, 23.776], [4.05, 8.784, 23.73], [8.878, 8.212, 16.727], [4.009, 7.035, 21.774], [4.146, 6.931, 19.582], [8.007, 0.032, 23.35], [1.286, 0.03, 21.969], [0.173, 8.779, 22.254], [0.678, 4.928, 16.586], [1.424, 5.611, 18.465], [3.624, 2.476, 17.778], [5.42, 1.781, 22.252], [5.801, 5.873, 15.169], [10.334, 1.978, 20.061], [7.915, 6.871, 19.234], [1.284, 3.532, 21.973], [1.61, 5.279, 23.791], [4.053, 5.282, 23.727], [10.311, 8.697, 20.101], [6.858, 8.782, 23.778], [5.442, 5.194, 20.019], [2.489, -0.199, 18.358], [9.255, 3.537, 21.768], [4.006, 3.535, 21.77], [9.298, 5.28, 23.732], [0.361, 6.224, 14.172], [1.286, 7.025, 21.972], [6.79, 5.359, 18.524], [5.419, 8.782, 22.255], [8.973, -0.003, 19.586], [10.694, 8.868, 16.397], [6.535, 7.032, 21.962], [7.788, 1.58, 19.837], [9.943, 5.33, 15.368], [7.263, 7.71, 13.334], [1.59, 3.624, 18.632], [2.497, 7.531, 18.52], [8.803, 0.99, 13.965], [3.318, 9.258, 13.215], [6.432, 4.028, 17.075], [0.363, 1.813, 13.828], [6.782, 1.24, 15.895], [1.857, 5.41, 13.687], [4.618, 8.424, 15.312], [3.025, 5.833, 14.891], [4.419, 3.259, 15.438], [5.936, 4.142, 15.395], [10.454, 0.232, 18.308], [8.835, 2.945, 20.043], [1.376, 2.05, 16.319], [7.437, 0.236, 14.639], [9.525, 6.981, 19.832], [3.664, 3.561, 11.888], [2.191, 5.876, 12.057], [9.411, 3.789, 14.592]]}, "notes_on_the_results": {"known_limit": "Where our DFT code holds a lanthanide's 4f shell in the core, it uses pslibrary's PAW files with an added f projector. That projector was set by agreement with VASP, so a repeat in VASP isn't wholly independent. "}, "run_times": ["melt and quench of 2 cells with the learned potential PET-MAD, 64 runs (167 atoms): 2,065 to 4,726 s each on 4 vCPUs (AMD EPYC, Intel Xeon).", "r²SCAN relaxation in our DFT code, 127 runs (167 atoms): 105 to 1,175 s each on 16 vCPUs (AMD EPYC, Intel Xeon).", "HSE06 single point in our DFT code, 4 runs (167 atoms): 451 to 855 s each on 16 vCPUs (AMD EPYC)."]}